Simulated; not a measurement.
{"formula": "K2GeAs2", "space_group": "Ibam", "property": "point defect", "of": {"defect": "K vacancy"}, "method": {"name": "r²SCAN+rVV10 supercell at one k-point, searched from several starting structures in PBEsol, corrected for its size, and set against HSE06's band edges", "program": "VASP 6.6.1, with our DFT code for the band edges and the permittivity, and pydefect 0.10.1 for the correction", "known_error": "This sort of defect wasn't checked systematically, but donors' levels deeper than 0.1 eV were 0.4 eV from measured ones on average, and anion vacancies' 0.6 eV, and localised holes were up to 0.8 eV too deep; formation energies were 0.5 eV off for Schottky and Frenkel pairs, nearly all in halides, and a like calculation of neutral oxygen vacancies was 0.8 eV off."}, "notes": ["Charges from +1 to −1 were calculated, in a supercell of 50 atoms whose images lie 12.3 Å apart. There, at one mean-value k-point, away from Γ, VASP relaxed five defect structures with PBEsol, and then, with r²SCAN+rVV10, the best at each charge that the defect held. A relaxation stops, often at its first step in the second functional, once it is predicted to gain under 4 meV more in the first or 8 meV in the second, and that gain is counted. One that runs out of steps may have up to 50 meV left. The size correction (after Kumagai and Oba) uses a static permittivity of 7.2 to 16.5 by axis."], "caution": "Some of these results are doubtful; see the notes after them.", "values": {"host_band_gap_eV": 1.57, "stable_charges": [0, -1], "further_charges_may_be_stable": true, "transition_levels": [{"charges": "0/-1", "above_valence_band_eV": 0.27, "below_conduction_band_eV": 1.3}], "formation_energy_with_fermi_level_at_valence_band_top_eV": {"0": 1.36, "-1": 1.63}, "formation_energy_with_fermi_level_in_mid_gap_eV": 0.84, "growth_for_these_energies": {"favours_the_defect": "most", "chemical_potentials_from_elements_at_0_K_eV": {"K": -0.98}, "in_equilibrium_with": ["solid K₂Ge₃As₃", "solid K₂As₃ (structure by analogy)"]}, "opposite_growth": {"chemical_potentials_from_elements_at_0_K_eV": {"K": -0.58}, "in_equilibrium_with": ["elemental Ge", "solid K₅GeAs₃ from OQMD"], "adds_to_formation_energy_eV": 0.4}, "unpaired_electrons": {"0": 1, "-1": 0}}, "structure": {"cell": {"a": 6.957, "b": 13.291, "c": 6.528}, "sites": [["K", "8j", 0.1662, 0.3575, 0], ["Ge", "4a", 0, 0, 0.25], ["As", "8j", 0.1736, 0.1039, 0]], "relaxed_in": "r²SCAN+rVV10", "starting_structure": "a measured one from the Crystallography Open Database"}, "ground_state": {"method": "r²SCAN+rVV10", "program": "our DFT code", "energy_above_hull_meV_per_atom": 0, "magnetic_order": "none"}, "notes_on_the_results": {"notes": ["Aligned by the mean electrostatic potential, HSE06's valence-band top lies 0.23 eV below r²SCAN+rVV10's, and its conduction-band bottom 0.26 eV above r²SCAN+rVV10's, whose gap is 1.09 eV with the supercell's settings. Unless it is said below, a deep level stays put while those edges move, so its depth changes by that edge's shift.", "At the level (0/−1) the hole is localised on a single As (one with 2 Ge and 5 K neighbours), though it is at the point of spreading. Its energy is taken from the orbital that it empties, in the distorted cell with that orbital filled, since r²SCAN would spread it out, and moves with the valence-band top from r²SCAN to HSE06. In our tests holes that spread this far over their neighbours came out 0.2 to 0.3 eV too deep in a cell of the usual size. So this acceptor may really be shallow. It isn't known whether the defect can turn positive, since no starting structure put a second hole into the first one's distortion.", "At a charge of −1, its 6 nearest As (at first 3.37 to 3.57 Å away) move about 0.05 Å outwards, its 2 nearest Ge (at first 3.41 Å away) move about 0.05 Å inwards, and its 2 nearest K (at first 4.00 Å away) move about 0.3 Å inwards. At a charge of 0 the defect has the localised hole. 36% of its orbital is on one As, with 37% in all on five more As nearby. The first As's 2 bonds to Ge, of 2.45 Å, change by between −0.02 and +0.01 Å, and its 5 bonds to K, of 3.34 to 3.52 Å, lengthen by between 0.14 and 0.27 Å. The As moves 0.21 Å relative to those neighbours.", "The following capture's numbers are only for information, and aren't settled, since the carrier is loosely trapped, and in GaN such a one's emission came out 0.8 eV too low. At a charge of 0 the defect can capture an electron from the conduction-band bottom, which frees 1.30 eV. The atoms then move, by 3.2 amu^½ Å in mass-weighted distance, and give 0.38 eV to phonons, so the emission peaks at 0.92 eV. Of that relaxation, 0.11 eV is the correction for the cell's size, mostly for the ions' polarisation beyond it. The motion and its forces are only those within the cell. By the forces that set off that motion, the phonons' mean energy is 22 meV, and so the Huang–Rhys factor is 18. That makes the band 0.21 eV wide at half its height in the cold, and 0.34 eV at 300 K. The two states' parabolas cross 0.56 eV up, which is the classical barrier to capture without light. Any error in HSE06's gap passes into these energies.", "The remaining notes are on the crystal's structure and ground state.", "At its size, the gap in r²SCAN+rVV10 is typically 20 to 40% too narrow, by our tests, and can be under half the real one."]}, "run_times": {"this_property": ["Our DFT code, r²SCAN single point, 2 runs (10 atoms): 6 s (32 k-points) and 16 s (128 k-points) on 4 vCPUs (AMD EPYC).", "Our DFT code, r²SCAN single point with band energies, 3 runs (10 atoms, 32 k-points): from 12 s (bands at 17 k-points) to 22 s (bands at 61 k-points) on 4 vCPUs (AMD EPYC), summing to 46 s.", "Our DFT code, HSE06 single point with band energies (10 atoms, 48 k-points, bands at 2 k-points): 22 min on 16 vCPUs (Intel Xeon).", "Our DFT code, r²SCAN single point with band energies (10 atoms, 75 k-points, bands at 4 k-points): 14 s on 4 vCPUs (Intel Xeon).", "Our DFT code, r²SCAN DFPT Γ-point phonons, permittivity and Born charges with their ground state (10 atoms, 75 k-points, further k-points of its own for the field's response): 53 s on 16 vCPUs (Intel Xeon).", "pydefect, finite-size charge corrections, 10 runs: 2 s each on 4 vCPUs (Intel Xeon), summing to 20 s.", "Its runs, timed or not, include those on the perfect crystal, and any on an element, but not those behind its hull of competing phases."]}}